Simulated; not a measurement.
{"formula": "Ag3Cd2Cl8", "space_group": "C2/m", "property": "band gap", "method": {"name": "HSE06, without phonons or spin–orbit coupling", "program": "dft", "known_error": "We have no test on such magnets, and in our tests on 44 magnetic insulators of 3d metals HSE06 missed the measured gap by 0.7 eV on average."}, "notes": ["Whether the gap is direct is judged in the zone of the magnetic cell, which is twice as large as the crystal's primitive cell and folds its bands.", "The remaining notes are on the crystal's structure and ground state.", "r²SCAN+rVV10 can choose the wrong magnetic order, or give one to a crystal that really has none."], "values": {"band_gap_eV": 0.65, "gap_type": "indirect", "least_direct_gap_eV": 0.69, "sizes_of_the_largest_moments_within_atomic_spheres_μB": {"Ag": 0.21, "Cl": 0.14}}, "structure": {"cell": {"a": 12.581, "b": 7.576, "c": 6.553, "beta": 93.69}, "sites": [["Ag", "2a", 0, 0, 0], ["Ag", "4h", 0, 0.2383, 0.5], ["Cd", "4i", 0.2702, 0, 0.0173], ["Cl", "4i", 0.1206, 0, 0.6673], ["Cl", "4i", 0.395, 0, 0.3434], ["Cl", "8j", 0.1427, 0.2408, 0.1643]], "relaxed_in": "r²SCAN+rVV10", "starting_structure": "a calculated one from the Alexandria database"}, "ground_state": {"method": "r²SCAN+rVV10", "program": "dft", "energy_above_hull_meV_per_atom": 47, "band_gap_eV": 0.22, "magnetic_order": "antiferromagnetic"}, "run_times": {"this_property": ["HSE06 single point with band energies, 2 runs (26 atoms, 12 k-points, spin-polarised): 88 s (bands at 7 k-points) and 99 s (bands at 10 k-points) on 32 vCPUs (Intel Xeon).", "PBEsol+U single point (26 atoms, 6 k-points, spin-polarised): 18 s on 4 vCPUs (Intel Xeon).", "HSE06 single point (26 atoms, 12 k-points, spin-polarised): 51 s on 32 vCPUs (Intel Xeon).", "Together these used 2.1 vCPU-hours."]}}